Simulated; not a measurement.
{"formula": "CoBO3", "space_group": "R-3c", "property": "point defect", "of": {"defect": "interstitial H"}, "method": {"name": "DD-RSH-CAM supercell at one k-point, with the atoms held where r²SCAN left them after a search in PBEsol, and corrected for its size", "program": "VASP 6.6.1, with our DFT code for the band gap and the permittivities, and pydefect 0.10.1 for the correction"}, "notes": ["Charges from +1 to −1 were calculated, in a supercell of 110 atoms whose images lie 9.5 Å apart. There, at one mean-value k-point, away from Γ, VASP relaxed eight defect structures with PBEsol, and then, with r²SCAN, the best at each charge that the defect held. A relaxation stops, often at its first step in the second functional, once it is predicted to gain under 4 meV more in the first or 8 meV in the second, and that gain is counted. One that runs out of steps may have up to 50 meV left. The size correction (after Kumagai and Oba) uses a static permittivity of 8.8.", "The remaining notes are on the crystal's structure and ground state.", "The gap in r²SCAN is typically 20 to 30% too narrow, by our tests."], "caution": "Some of these results are doubtful; see the notes after them.", "values": {"stable_charges": null, "transition_levels": null}, "structure": {"cell": {"a": 4.448, "c": 13.652}, "sites": [["Co", "6b", 0, 0, 0], ["B", "6a", 0, 0, 0.25], ["O", "18e", 0.3086, 0, 0.25]], "relaxed_in": "r²SCAN", "starting_structure": "a calculated one from the Open Quantum Materials Database"}, "ground_state": {"method": "r²SCAN", "program": "our DFT code", "energy_above_hull_meV_per_atom": 42, "magnetic_order": "none"}, "notes_on_the_results": {"notes": ["VASP then ran DD-RSH-CAM on two of the defect's structures and on the perfect cell, with the atoms held. Those are the states that were stable in r²SCAN or might become so, and the hybrid hasn't tested any other charge. The valence-band top is the perfect cell's highest level, moved by r²SCAN's step from its k-point to the true top, and the gap of 5.1 eV is DD-RSH-CAM's by our DFT code. DD-RSH-CAM's share of exact exchange falls from 100% at short range to 15% at long range, which is the inverse of the crystal's electronic permittivity, and is half way between at 0.3 Å. Where a band edge is made of d levels whose shell isn't full, DD-RSH-CAM's gap can be far too wide: by 1 to 3 eV in the monoxides from MnO to NiO (Liu et al., 2020, J. Phys.: Condens. Matter 32, 015502). In our tests it is 0.7 eV too wide in TiO₂, whose shell is empty, and in LiCoO₂, whose cobalt has no moment, it is 6.5 eV where HSE06 gives 4.2.", "Its levels in DD-RSH-CAM aren't settled, since not every run finished soundly.", "Counting from the valence-band top, the study from r²SCAN's energies, in HSE06's gap of 3.3 eV, has (+1/0) at 2.95 eV. That puts (+1/0) 0.32 eV below HSE06's conduction-band bottom. Not all of that study's levels are settled.", "These further numbers aren't settled. DD-RSH-CAM has only a state at a charge of +1, and so no level.", "Only its likeliest places were calculated, so a lower one may have been missed. The host's Co may turn high-spin beside a defect, which wasn't sought, so lower states may have been missed."], "on_the_method": {"known_error": "This sort of defect wasn't checked systematically, but donors' levels deeper than 0.1 eV were 0.4 eV from measured ones on average, and anion vacancies' 0.2 eV."}}, "run_times": {"this_property": ["Our DFT code, r²SCAN DFPT permittivity and Born charges with their ground state (10 atoms, 320 k-points, further k-points of its own for the field's response): 21 s on 16 vCPUs (Intel Xeon).", "Our DFT code, RPA@r²SCAN dielectric matrix at one q-point with its ground state (10 atoms, 9 k-points, 700 empty bands, 150 eV screening cutoff): 9 s on 4 vCPUs (Intel Xeon).", "Our DFT code, DD-RSH-CAM single point (10 atoms, 200 k-points): 31 s on 16 vCPUs (Intel Xeon).", "Our DFT code, DD-RSH-CAM's screened stand-in single point with band energies (10 atoms, 200 k-points, bands at 2 k-points): 43 s on 16 vCPUs (Intel Xeon).", "Our DFT code, r²SCAN single point (10 atoms, 100 k-points): 5 s on 4 vCPUs (Intel Xeon).", "Our DFT code, HSE06 single point with band energies (10 atoms, 200 k-points, bands at 2 k-points): 50 s on 16 vCPUs (Intel Xeon).", "Our DFT code, r²SCAN single point with band energies (10 atoms, 245 k-points, bands at 4 k-points): 5 s on 4 vCPUs (Intel Xeon).", "Our DFT code, r²SCAN DFPT Γ-point phonons, permittivity and Born charges with their ground state (10 atoms, 320 k-points, further k-points of its own for the field's response): 26 s on 16 vCPUs (Intel Xeon).", "pydefect, finite-size charge corrections, 12 runs: 2 to 4 s each on 4 vCPUs, summing to 37 s.", "Its runs, timed or not, include those on the perfect crystal, and the semilocal search for the defect's structures."]}}